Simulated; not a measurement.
{"formula": "ScHf3Zr4N8", "space_group": "R-3m", "property": "electric field gradients and quadrupole couplings", "method": {"name": "r²SCAN", "program": "dft", "known_error": "In our tests on 74 crystals, 83 quadrupole couplings of various elements lay typically 10% from the measured ones, and within 25% four times in five, though small ones can be far off."}, "notes": ["The gradients are for atoms at rest. Vzz is the tensor's principal value of largest size. A coupling is the size of eQVzz/h, for the isotope's tabulated quadrupole moment Q (Stone, IAEA, INDC(NDS)-0833, 2021). A site's number counts its element's sites in the structure's order.", "Spin–orbit coupling is left out, which can move the gradients at and beside Hf. In our tests it moved some heavy elements' by next to nothing, and Bi's in Bi₂Se₃ by over half."], "caution": "Some of these results are doubtful; see the notes after them.", "values": {"sites": {"Sc": {"Vzz_1e21_V_per_m2": 0.26, "asymmetry": 0.0, "Vzz_axis": "along c", "isotope": "45Sc", "quadrupole_coupling_size_MHz": 1.39, "highest_NQR_line_MHz": 0.298}, "Hf": {"Vzz_1e21_V_per_m2": 2.09, "asymmetry": 0.46, "isotope": "177Hf", "quadrupole_coupling_size_MHz": 171, "highest_NQR_line_MHz": 35.8}, "Zr1": {"Vzz_1e21_V_per_m2": -1.06, "asymmetry": 0.0, "isotope": "91Zr", "quadrupole_coupling_size_MHz": 4.52, "highest_NQR_line_MHz": 1.36}, "Zr2": {"Vzz_1e21_V_per_m2": -1.07, "asymmetry": 0.34, "isotope": "91Zr", "quadrupole_coupling_size_MHz": 4.55, "highest_NQR_line_MHz": 1.34}, "N1": {"Vzz_1e21_V_per_m2": 0.02}, "N2": {"Vzz_1e21_V_per_m2": -0.02}}}, "structure": {"cell": {"a": 6.426, "c": 15.826}, "sites": [["Sc", "3a", 0, 0, 0], ["Hf", "9e", 0.5, 0, 0], ["Zr", "3b", 0, 0, 0.5], ["Zr", "9d", 0.5, 0, 0.5], ["N", "6c", 0, 0, 0.2536], ["N", "18h", 0.166, 0.834, 0.5865]], "relaxed_in": "r²SCAN", "starting_structure": "a calculated one from the Alexandria database"}, "ground_state": {"method": "r²SCAN", "program": "dft", "energy_above_hull_meV_per_atom": 31, "magnetic_order": "none"}, "notes_on_the_results": {"notes": ["At Hf, Zr1, Zr2, N1 and N2, a coarser mesh of k-points may change the gradient by up to a quarter, or by 0.04 × 10²¹ V/m² where it is small.", "At N1 the asymmetry comes out as 0.00, and 14N's coupling and highest NQR line as 0.012 and 0.009 MHz. Only Vzz is given as a value, and it shows only that the gradient is near zero, since in a metal so small a one may be mostly the k-mesh's noise.", "At N2 the asymmetry comes out as 0.77, and 14N's coupling and highest NQR line as 0.0097 and 0.0091 MHz. Only Vzz is given as a value, and it shows only that the gradient is near zero, since in a metal so small a one may be mostly the k-mesh's noise."]}, "run_times": {"this_property": ["r²SCAN single point with electric field gradients, 2 runs (16 atoms): 8 s (1,024 k-points) and 8 s (8×8×8 k-mesh) on 16 vCPUs (AMD EPYC)."]}}